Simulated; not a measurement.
{"formula": "RuSbS", "space_group": "P2_1/c", "property": "point defect", "of": {"defect": "N on S's site"}, "method": {"name": "HSE06 supercell at one k-point, with the atoms held where r²SCAN left them after a search in PBEsol, and corrected for its size", "program": "VASP 6.6.1, with our DFT code for the band gap and the permittivities, and pydefect 0.10.1 for the correction"}, "notes": ["Charges from +1 to −1 were calculated, in a supercell of 72 atoms whose images lie 11.7 Å apart. There, at one mean-value k-point, away from Γ, VASP relaxed nine defect structures with PBEsol, and then, with r²SCAN, the best at each charge that the defect held. A relaxation stops, often at its first step in the second functional, once it is predicted to gain under 4 meV more in the first or 8 meV in the second, and that gain is counted. One that runs out of steps may have up to 50 meV left. The size correction (after Kumagai and Oba) uses a static permittivity of 26 to 28 by axis.", "VASP then ran HSE06 on three of the defect's structures and on the perfect cell, with the atoms held. Those are the states that were stable in r²SCAN or might become so, and the hybrid hasn't tested any other charge. The valence-band top is the perfect cell's highest level, moved by r²SCAN's step from its k-point to the true top, and the gap of 1.5 eV is HSE06's by our DFT code. These values leave out spin–orbit coupling, which hardly changes the ground state's gap.", "This method has missed carriers that trap themselves on low-spin Co in its oxides, so it may miss one on Ru here, and a level near a band edge may in truth be deeper.", "Only the nearest neighbours are listed, so longer bonds may be left out."], "caution": "Some of these results are doubtful; see the notes after them.", "structure": {"cell": {"a": 6.221, "b": 6.158, "c": 6.232, "beta": 111.59}, "sites": [["Ru", "4e", 0.204, 0.0124, 0.1974], ["Sb", "4e", 0.3506, 0.6287, 0.1291], ["S", "4e", 0.1471, 0.1321, 0.8204]], "relaxed_in": "r²SCAN", "starting_structure": "a calculated one from the Materials Project"}, "values": {"host_band_gap_eV": 1.54, "stable_charges": [1, 0, -1], "transition_levels": [{"charges": "+1/0", "above_valence_band_eV": 0.36, "below_conduction_band_eV": 1.18}, {"charges": "0/-1", "above_valence_band_eV": 0.45, "below_conduction_band_eV": 1.09}]}, "ground_state": {"method": "r²SCAN", "program": "our DFT code", "energy_above_hull_meV_per_atom": 0, "magnetic_order": "none"}, "repeats": [{"of": "the study of a defect in HSE06", "report": ["Our DFT code repeated one HSE06 run for each charge that counts, on the structure that was picked from VASP's runs, with its own PAW files. Counting from the valence-band top, it has (+1/0) at 0.37 eV (0.36 eV); (0/−1) at 0.44 eV (0.45 eV). VASP's values are in brackets. The gap, the step from the supercell's k-point to the true valence-band top and the permittivity weren't repeated. Our DFT code's orbitals weren't examined, so VASP's runs decide which states count."], "run_times": {"this_calculation": ["Our DFT code, HSE06 single point, 4 runs (72 atoms, 1 k-point): from 68 s to 6.1 min (both of those: charged cell) on 16 vCPUs, summing to 16 min.", "pydefect, finite-size charge corrections, 2 runs: 2 to 3 s each on 4 vCPUs (AMD EPYC).", "Our DFT code, r²SCAN single point with band energies (12 atoms, 96 k-points, bands at 26 k-points): 31 s on 4 vCPUs (Intel Xeon).", "Together these used 4.3 vCPU-hours."]}}], "notes_on_the_results": {"notes": ["As the Fermi level rises through the gap, the defect's charge goes from +1 to 0, then −1. (+1/0) lies 0.36 eV above the valence-band top and 1.18 eV below the conduction-band bottom. (0/−1) lies 0.45 eV above the valence-band top and 1.09 eV below the conduction-band bottom.", "Counting from the valence-band top, the study from r²SCAN's energies, in the same gap, has (+1/0) at 0.47 eV; (0/−1) at 0.53 eV. Not all of that study's levels are settled.", "At a charge of −1, it has 3 Ru at 2.13 to 2.46 Å and 1 Sb at 2.23 Å, where S had 3 Ru at 2.32 to 2.39 Å and 1 Sb at 2.59 Å. At a charge of 0, with one unpaired electron and 65% of the atoms' spin on one Ru and one N, it has 2 Ru at 2.05 to 2.08 Å and 1 Sb at 2.24 Å, where S had 3 Ru at 2.32 to 2.39 Å and 1 Sb at 2.59 Å (of which 1 Ru is now 2.79 Å away), and lies 0.4 Å off the site. At a charge of +1, it has 2 Ru at 1.93 to 2.01 Å and 1 Sb at 2.24 Å, where S had 3 Ru at 2.32 to 2.39 Å and 1 Sb at 2.59 Å (of which 1 Ru is now 3.10 Å away), and lies 0.6 Å off the site.", "The charge 0 is stable by only 0.05 eV, which is within this method's error, so it may not be stable at all.", "The remaining notes are on the crystal's structure and ground state.", "Without spin–orbit coupling, a narrow gap in r²SCAN of a compound of Sb, Te, Hg or Tl can be too wide as well as too narrow."], "on_the_method": {"known_error": "Only two deep acceptors' levels were checked, which were 0.06 and 0.13 eV deeper than measured."}}, "run_times": {"this_property": ["Our DFT code, r²SCAN single point (12 atoms, 40 k-points): 8 s on 4 vCPUs (Intel Xeon).", "Our DFT code, HSE06 single point with band energies (12 atoms, 72 k-points, bands at 6 k-points): 2.6 min on 16 vCPUs (Intel Xeon).", "Our DFT code, r²SCAN single point with band energies (12 atoms, 96 k-points, bands at 4 k-points): 9 s on 4 vCPUs (Intel Xeon).", "Our DFT code, r²SCAN DFPT Γ-point phonons, permittivity and Born charges with their ground state (12 atoms, 5×5×5 k-mesh, further k-points of its own for the field's response): 84 s on 16 vCPUs (AMD EPYC).", "pydefect, finite-size charge corrections, 10 runs: 2 to 3 s each on 4 vCPUs, summing to 22 s.", "Its runs, timed or not, include those on the perfect crystal, and the semilocal search for the defect's structures."]}}